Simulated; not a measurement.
{"formula": "CaCuSi4O10", "space_group": "P4/ncc", "property": "pair of antisites", "of": {"defect": "Ca and Cu on each other's sites", "charge": 0}, "method": {"name": "r²SCAN supercell, relaxed in a fixed cell", "program": "dft", "known_error": "It wasn't checked against measurement; in our tests larger cells changed it by up to 0.52 eV, and may change it by more where the two atoms aren't neighbours or leave their sites."}, "notes": ["Two nearby atoms of unlike elements, from among Ca, Cu and Si, were exchanged in a ferromagnetic supercell of 128 atoms that repeats every 10.3 Å, and all atoms were relaxed in the fixed cell.", "Only the neutral defect was calculated, though in a crystal with a gap a charged one may cost less.", "The remaining notes are on the crystal's structure and ground state.", "r²SCAN can choose the wrong magnetic order, or give one to a crystal that really has none."], "caution": "The crystal's structure or ground state is in some doubt; see the notes after the results.", "values": {"energy_to_exchange_two_nearby_atoms_eV": 2.18}, "structure": {"origin_choice": 2, "cell": {"a": 7.306, "c": 15.155}, "sites": [["Ca", "4b", 0.75, 0.25, 0], ["Cu", "4c", 0.25, 0.25, 0.082], ["Si", "16g", 0.0022, 0.0731, 0.3531], ["O", "8f", 0.5391, 0.4609, 0.25], ["O", "16g", 0.003, 0.7072, 0.6258], ["O", "16g", 0.0068, 0.1486, 0.0816]], "relaxed_in": "r²SCAN", "starting_structure": "a measured one from the Crystallography Open Database"}, "ground_state": {"method": "r²SCAN", "program": "dft", "energy_above_hull_meV_per_atom": 12, "magnetic_order": "ferromagnetic", "kind_of_order_is_decided_in_this_method": false}, "notes_on_the_results": {"notes": ["The cheapest pair is Ca–Cu (3.86 Å), whose exchange takes 2.18 eV.", "The mean distance to the atoms that were nearest to each site goes from 2.50 to 2.49 Å with Cu on Ca's site (8 O, which end at 1.92 to 3.12 Å) and from 1.93 to 2.24 Å with Ca on Cu's site (4 O). Those atoms are each site's nearest before the swap, and needn't be so afterwards. The distances that shorten by 0.4 Å or more, to under 3.6 Å, are 1 Cu–O from 2.37 to 1.92 Å, 2 Ca–O from 3.66 to 2.76 Å, 2 Ca–Si from 4.12 to 3.34 Å, 2 Ca–Si from 4.12 to 3.45 Å, 2 Ca–O from 3.66 to 2.91 Å, 1 O–O from 3.78 to 3.05 Å and 1 more, which may include new bonds. One Ca atom moves by 0.9 Å.", "The exchanged atoms' moments: Cu −0.7 μB, against +0.7 on its own site. Each is counted in a sphere whose size follows the atom's shortest bond, so part of a change can come from that. It changes the crystal's net moment by −2.00 μB. The crystal's gap in r²SCAN is 2.15 eV, and the swap leaves 1.0 empty states in it, about 0.6 eV above the valence band, and 1.0 empty states in it, about 1.7 eV above the valence band. Further empty levels lie down to about 0.3 eV under the conduction band.", "A learned potential (PET-OMat) gave DFT its first guess. It also pushed the atoms around this pair to look for other minima, and the lowest that it reached in that way led DFT to the same energy as another starting structure. Further pairs were relaxed only with that potential, which puts Cu–Si (3.15 Å) and Ca–Si (3.17 Å) higher, though it can misrank them.", "The remaining notes are on the crystal's structure and ground state.", "The magnetic order is undecided, since the lowest states are too close to rank with confidence.", "Without a U, the gap in r²SCAN of a compound with moments on an open d shell can be several times too narrow."]}, "run_times": {"this_property": ["The learned potential PET-OMat, relaxations of a supercell with an antisite pair (128 atoms, 3 defect positions): 4.7 min on 16 vCPUs (Intel Xeon).", "r²SCAN relaxation in a fixed cell, 5 runs (128 atoms, 4 k-points, spin-polarised): from 92 s (7 steps) to 3.0 min (8 steps) on 16 vCPUs (Intel Xeon), summing to 11 min.", "r²SCAN single point, 4 runs (spin-polarised): from 33 s (64 atoms, 36 k-points) to 7.6 min (128 atoms, 18 k-points) on 16 vCPUs (Intel Xeon), summing to 10 min.", "r²SCAN single point (64 atoms, 8 k-points, spin-polarised): 73 s on 4 vCPUs (Intel Xeon).", "Together these used 7.1 vCPU-hours.", "Its runs, timed or not, include those on the perfect crystal."]}}